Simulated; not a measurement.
{"formula": "La4SiO8", "space_group": "Pnma", "property": "spin–orbit splittings at the band edges", "method": {"name": "r²SCAN with spin–orbit coupling", "program": "dft", "known_error": "In our tests on 11 semiconductors with no atom heavier than tellurium, r²SCAN's split-off energies were typically 5% under the measured ones (in Carrier and Wei, arXiv:cond-mat/0403409), while its gaps are usually too narrow, and its spin splittings have had only one test against measurement (Sakano et al., arXiv:1205.3005)."}, "notes": ["The bands, and so the gap, were made self-consistent with spin–orbit coupling, with no atom moved.", "The crystal has an inversion, which with time reversal keeps every level twofold, so no band's spins are split.", "Coordinates of k are in the reciprocal axes of the conventional cell.", "The remaining notes are on the crystal's structure and ground state.", "The gap in r²SCAN is typically 20 to 30% too narrow, by our tests."], "values": {"r²SCAN_gap_without_the_coupling_eV": 4.54, "r²SCAN_gap_with_the_coupling_eV": 4.54, "valence_top_at": "near k = (0, 0.33, 0)", "conduction_bottom_at": "Γ", "valence_spin_splitting_meV": 0, "valence_spin_splitting_coefficient_α_eV_Å": 0, "conduction_spin_splitting_meV": 0, "conduction_spin_splitting_coefficient_α_eV_Å": 0}, "structure": {"cell": {"a": 18.127, "b": 7.642, "c": 5.795}, "sites": [["La", "4c", 0.0095, 0.25, 0.0124], ["La", "4c", 0.2185, 0.25, 0.0275], ["La", "8d", 0.1053, 0.0085, 0.514], ["Si", "4c", 0.3082, 0.25, 0.4927], ["O", "4c", 0.1166, 0.25, 0.2592], ["O", "4c", 0.1246, 0.25, 0.7688], ["O", "4c", 0.3386, 0.25, 0.7605], ["O", "4c", 0.3764, 0.25, 0.3014], ["O", "8d", 0.0043, 0.5148, 0.26], ["O", "8d", 0.2409, 0.5747, 0.9328]], "relaxed_in": "r²SCAN", "starting_structure": "a guess, made by putting other elements into another crystal's structure, and relaxing or resizing it with learned potentials"}, "ground_state": {"method": "r²SCAN", "program": "dft", "energy_above_hull_meV_per_atom": 0, "magnetic_order": "none"}, "notes_on_the_results": {"notes": ["Without the coupling, neither edge is a threefold level that lies clear of the other bands, so no split-off energy is given."]}, "run_times": {"this_property": ["r²SCAN+SOC single point with band energies (52 atoms, 12 k-points, with a search for the band edges over many further k-points): 71 s on 16 vCPUs (AMD EPYC)."]}}